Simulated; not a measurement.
{"formula": "LaRu2Al2B", "space_group": "P4/mmm", "property": "shifts of the vibrations at Γ with pressure", "method": {"name": "harmonic modes at Γ, from force constants by perturbation theory in r²SCAN, in cells with 2% less and more volume, with the shape and atoms relaxed", "program": "The DFT code, with our own scripts for the modes and their slopes", "known_error": "In our only test on a metal, Sb, the slope was nearly twice the measured one, while in 14 insulators without moments, half of 62 measured slopes, all under 10 cm⁻¹ per GPa, were met within 0.4."}, "notes": ["A Grüneisen parameter is −d ln ν/d ln V, and a slope is that times the frequency over the bulk modulus, both at zero pressure and 0 K.", "In our tests, two codes' Grüneisen parameters differed by up to 0.15 for lines above 170 cm⁻¹, and mostly by up to 0.4 for those from 90 to 150, and none under 90 was compared. For a line near 90 cm⁻¹ that pressure softens fast, they were −5.9 and −4.4.", "In our tests on 20 non-magnetic metals in r²SCAN, 1.5 times the k-points along each axis changed the highest line's Grüneisen parameter by 3% or less in 18, and by 10 and 14% in the other two.", "The k-points can move a metal's low modes far: in our tests a denser mesh raised one by half in one metal, and made a large imaginary one real in another."], "caution": "Some of these results are doubtful; see the notes after them.", "structure": {"cell": {"a": 4.213, "c": 5.68}, "sites": [["La", "1a", 0, 0, 0], ["Ru", "2e", 0, 0.5, 0.5], ["Al", "2h", 0.5, 0.5, 0.2498], ["B", "1b", 0, 0, 0.5]], "relaxed_in": "r²SCAN", "starting_structure": "a measured one from the Crystallography Open Database"}, "values": {"highest_mode_slope_cm-1_per_GPa": 6.7, "highest_mode_gruneisen_parameter": 1.65, "least_gruneisen_parameter_of_modes_from_50_cm-1": 0.99, "modes": [{"frequency_cm-1": 99, "symmetry": "A2u", "allowed_in": "infrared", "gruneisen_parameter": 2.0, "slope_cm-1_per_GPa": 1.5, "kinetic_energy_and_motion": "La 59%, Ru 33%"}, {"frequency_cm-1": 114, "symmetry": "Eu", "allowed_in": "infrared", "gruneisen_parameter": 1.4, "slope_cm-1_per_GPa": 1.2, "kinetic_energy_and_motion": "La 63%, Ru 34%"}, {"frequency_cm-1": 167, "symmetry": "B2u", "allowed_in": "neither Raman nor infrared", "gruneisen_parameter": 1.2, "slope_cm-1_per_GPa": 1.4, "kinetic_energy_and_motion": "Ru 100%"}, {"frequency_cm-1": 179, "symmetry": "Eu", "allowed_in": "infrared", "gruneisen_parameter": 0.99, "slope_cm-1_per_GPa": 1.3, "kinetic_energy_and_motion": "Ru 65%, Al 31%"}, {"frequency_cm-1": 290, "symmetry": "A2u", "allowed_in": "infrared", "gruneisen_parameter": 1.17, "slope_cm-1_per_GPa": 2.5, "kinetic_energy_and_motion": "Al 82%, Ru 17%"}, {"frequency_cm-1": 296, "symmetry": "Eg", "allowed_in": "Raman", "gruneisen_parameter": 1.09, "slope_cm-1_per_GPa": 2.4, "kinetic_energy_and_motion": "Al 100%"}, {"frequency_cm-1": 313, "symmetry": "Eu", "allowed_in": "infrared", "gruneisen_parameter": 1.34, "slope_cm-1_per_GPa": 3.1, "kinetic_energy_and_motion": "Al 55%, Ru 44%"}, {"frequency_cm-1": 381, "symmetry": "A2u", "allowed_in": "infrared", "gruneisen_parameter": 1.22, "slope_cm-1_per_GPa": 3.5, "kinetic_energy_and_motion": "B 94%"}, {"frequency_cm-1": 381, "symmetry": "A1g", "allowed_in": "Raman", "gruneisen_parameter": 1.71, "slope_cm-1_per_GPa": 4.9, "kinetic_energy_and_motion": "Al 100%"}, {"frequency_cm-1": 545, "symmetry": "Eu", "allowed_in": "infrared", "gruneisen_parameter": 1.65, "slope_cm-1_per_GPa": 6.7, "kinetic_energy_and_motion": "B 93%; stretches Ru–B"}], "bulk_modulus_GPa": 134, "percent_change_of_axes_for_1_percent_of_volume": {"a": 0.25, "c": 0.49}}, "ground_state": {"method": "r²SCAN", "program": "dft", "energy_above_hull_meV_per_atom": 0, "magnetic_order": "none"}, "notes_on_the_results": {"notes": ["If it's really a metal, free electrons largely hide the infrared lines.", "A separate calculation of its harmonic spectrum, by frozen waves, found no imaginary mode at its own wavevectors."]}, "run_times": {"this_property": ["r²SCAN relaxation in a fixed cell, 5 runs (6 atoms, 864 k-points): from 6 s (1 step) to 15 s (3 steps) on 16 vCPUs (Intel Xeon), summing to 47 s.", "r²SCAN DFPT Γ-point phonons with their ground state, 3 runs (6 atoms, 864 k-points): 4.4 to 5.5 min each on 16 vCPUs (Intel Xeon), summing to 15 min.", "Together these used 4.2 vCPU-hours."]}}